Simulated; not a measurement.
{"formula": "YAu2In", "space_group": "P6_3/mmc", "property": "plasma frequency and Fermi velocity", "method": {"name": "r²SCAN", "program": "The DFT code and BoltzTraP2 26.3.1", "known_error": "In our tests on 28 metals, its plasma frequencies missed the measured ones by 13% in the median and were mostly too high, most of all in the magnets Fe and FeSn, at 1.7 and 2.6 times the measured."}, "notes": ["BoltzTraP2 interpolated the bands from 264 irreducible k-points. The sums over the Fermi surface are at 300 K, without spin–orbit coupling. The plasma frequency is Drude's, unscreened. All electrons are taken to have one mean free path λ, which isn't calculated. Correlations that make electrons heavier are left out."], "values": {"plasma_frequency_eV": 4.89, "rms_fermi_velocity_1e5_m_per_s": 6.44, "resistivity_times_mean_free_path_1e-16_ohm_m2": 14.5, "lowest_plasma_frequency_eV": 4.1, "highest_plasma_frequency_eV": 5.24, "resistivity_times_mean_free_path_along_best_axis_1e-16_ohm_m2": 13.2, "resistivity_times_mean_free_path_along_worst_axis_1e-16_ohm_m2": 18.4}, "structure": {"cell": {"a": 4.718, "c": 9.012}, "sites": [["Y", "2c", "1/3", "2/3", 0.25], ["Au", "4f", "1/3", "2/3", 0.5921], ["In", "2a", 0, 0, 0]], "relaxed_in": "r²SCAN", "starting_structure": "a calculated one from the Open Quantum Materials Database"}, "ground_state": {"method": "r²SCAN", "program": "dft", "energy_above_hull_meV_per_atom": 0, "magnetic_order": "none"}, "notes_on_the_results": {"notes": ["The plasma frequency is 5.24 eV in the ab plane and 4.10 along c, with a root mean square of 4.89. On their own k-mesh, these sums have 0.48 states per eV and atom at the Fermi level.", "The resistivity times λ is 13.2 × 10⁻¹⁶ Ω m² in the ab plane and 18.4 along c, with a harmonic mean of 14.5."]}, "run_times": {"this_property": ["r²SCAN single point with band energies, 2 runs (8 atoms, 405 k-points): 17 s (bands at 42 k-points) and 36 s (bands at 120 k-points) on 4 vCPUs (Intel Xeon).", "r²SCAN single point with band energies, 3 runs (8 atoms, 405 k-points): from 7 s (bands at 264 k-points) to 14 s (bands at 320 k-points) on 16 vCPUs, summing to 34 s.", "BoltzTraP2, band interpolation and Boltzmann transport, 3 runs (8 atoms, 6 bands): from 6 s (42 irreducible k-points) to 8 s (264 irreducible k-points) on 4 vCPUs (AMD EPYC), summing to 22 s.", "Together these used 14 vCPU-minutes."]}}